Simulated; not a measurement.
{"formula": "SrCrO3", "space_group": "P4/mmm", "property": "magnetic moments under pressure", "method": {"name": "r²SCAN+U (U = 1 eV on Cr), from cells of slightly less and more volume with the shape and atoms relaxed, at 0 K", "program": "dft", "known_error": "In our tests of r²SCAN on three strongly magnetic metals, the net moment's fall with pressure was within 12% of the measured one in two of them, but three times too small in YFe₂, and in 29 crystals whose d ln m/d ln V was 1 or more, another meta-GGA found no magnetic order in half, and typically differed by a factor of two in the rest."}, "notes": ["The remaining notes are on the crystal's structure and ground state.", "r²SCAN+U can choose the wrong magnetic order, or give one to a crystal that really has none.", "With a U, an order of the d orbitals can distort a crystal far more than it really does."], "caution": "Some of these results are doubtful; see the notes after them.", "values": {"log_moment_slope_with_log_volume": 0.84, "hydrostatic_bulk_modulus_GPa": 188}, "measured": ["Measured on SrCrO3 (perovskite, Pm-3m): bulk modulus 178 GPa (298 K, high-pressure x-ray diffraction)."], "structure": {"cell": {"a": 3.783, "c": 3.892}, "sites": [["Sr", "1a", 0, 0, 0], ["Cr", "1d", 0.5, 0.5, 0.5], ["O", "1c", 0.5, 0.5, 0], ["O", "2e", 0, 0.5, 0.5]], "relaxed_in": "r²SCAN+U (U = 1 eV on Cr)", "starting_structure": "a calculated one from the Materials Project"}, "ground_state": {"method": "r²SCAN+U", "program": "dft", "energy_above_hull_meV_per_atom": 46, "magnetic_order": "antiferromagnetic"}, "notes_on_the_results": {"notes": ["With 2% less and more volume (steps of 0.02 in ln V), and the shape and atoms relaxed, in the same magnetic order, the pressure changes by +3.93 and −3.58 GPa, which is a bulk modulus of 188 GPa. Each 1% of volume changes a by 0.30% and c by 0.40%.", "The integral of the spin density's size, which is 0.46 μB per atom, changes by −1.61% when squeezed and by +1.73% when stretched, so d ln m/d ln V is 0.84.", "In this method a strain lowers the structure's energy, so it is mechanically unstable, and these results are for it with its symmetry kept.", "The remaining notes are on the crystal's structure and ground state.", "The crystal's relaxation began in space group Pm-3m with 5 atoms in the primitive cell, and didn't keep that symmetry.", "Another structure of this formula, one built by analogy with a form of SrMoO₃, in space group P4/mmm too but with its atoms arranged differently, lies 14 meV per atom below the crystal.", "The Cr ions lie on a symmetry axis and, by a rough count from the net moment, may have their d level partly filled. Uniform strains that split it led to no clearly lower state, but no run started from a Jahn–Teller distortion that alternates from ion to ion. So r²SCAN+U could have missed a gap that needs such a distortion, or an order of the orbitals or charges.", "The crystal comes out as a metal with its U, which suits insulators: a U favours moments, and an order of charges or orbitals that would open a gap can be missed."]}, "run_times": {"this_property": ["r²SCAN+U relaxation in a fixed cell, 5 runs (10 atoms, 810 k-points, spin-polarised, 1 step): 8 to 13 s each on 16 vCPUs (AMD EPYC), summing to 53 s."]}}